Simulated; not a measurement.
{"formula": "Lu(SeO3)F", "space_group": "P2_1/m", "property": "point defect", "of": {"defect": "interstitial O"}, "method": {"name": "r²SCAN supercell at one k-point, searched from several starting structures in PBEsol, corrected for its size, and set against HSE06's band edges", "program": "VASP 6.6.1, with our DFT code for the band edges and the permittivity, and pydefect 0.10.1 for the correction", "known_error": "This sort of defect wasn't checked systematically, but donors' levels deeper than 0.1 eV were 0.4 eV from measured ones on average, and anion vacancies' 0.6 eV, and localised holes were up to 0.8 eV too deep; formation energies were 0.5 eV off for Schottky and Frenkel pairs, nearly all in halides, and a like calculation of neutral oxygen vacancies was 0.8 eV off."}, "notes": ["Charges from +2 to −2 were calculated, in a supercell of 48 atoms whose images lie 9.5 Å apart. There, at one mean-value k-point, away from Γ, VASP relaxed 23 defect structures with PBEsol, and then, with r²SCAN, the best at each charge that the defect held. A relaxation stops, often at its first step in the second functional, once it is predicted to gain under 4 meV more in the first or 8 meV in the second, and that gain is counted. One that runs out of steps may have up to 50 meV left. The size correction (after Kumagai and Oba) uses a static permittivity of 4.9 to 10.1 by axis.", "The remaining notes are on the crystal's structure and ground state.", "The gap in r²SCAN is typically 20 to 30% too narrow, by our tests."], "caution": "Some of these results are doubtful; see the notes after them.", "values": {"host_band_gap_eV": 5.41, "stable_charges": [0, -1, -2], "transition_levels": [{"charges": "0/-1", "above_valence_band_eV": null, "below_conduction_band_eV": null}, {"charges": "-1/-2", "above_valence_band_eV": 3.23, "below_conduction_band_eV": 2.19, "kind": "hole localised at the defect"}], "formation_energy_with_fermi_level_at_valence_band_top_eV": {"+2": 1.47, "+1": 1.8, "0": 1.33, "-1": 4.33, "-2": 7.55}, "formation_energy_with_fermi_level_in_mid_gap_eV": 1.33, "growth_for_these_energies": {"favours_the_defect": "most", "chemical_potentials_from_elements_at_0_K_eV": {"O": -1.1}, "in_equilibrium_with": ["O₂ gas at 1000 K and 1 bar"]}, "opposite_growth": {"chemical_potentials_from_elements_at_0_K_eV": {"O": -1.36}, "in_equilibrium_with": ["elemental Se", "solid LuF₃ (structure by analogy)", "solid Lu₃(SeO₃)₄F", "solid Lu₃O₂F₅ from the Materials Project"], "adds_to_formation_energy_eV": 0.26}, "unpaired_electrons": {"0": 0, "-1": 1, "-2": 0}}, "structure": {"cell": {"a": 4.304, "b": 6.89, "c": 6.485, "beta": 95.08}, "sites": [["Lu", "2e", 0.0382, 0.25, 0.129], ["Se", "2e", 0.8181, 0.25, 0.6472], ["O", "2e", 0.0809, 0.25, 0.4732], ["O", "4f", 0.0499, 0.5725, 0.1796], ["F", "2e", 0.5372, 0.25, 0.1368]], "relaxed_in": "r²SCAN", "starting_structure": "a calculated one from the Materials Project"}, "ground_state": {"method": "r²SCAN", "program": "our DFT code", "energy_above_hull_meV_per_atom": 2, "magnetic_order": "none"}, "notes_on_the_results": {"notes": ["Aligned by the mean electrostatic potential, HSE06's valence-band top lies 0.61 eV below r²SCAN's, and its conduction-band bottom 0.48 eV above r²SCAN's, whose gap is 4.32 eV with the supercell's settings. Unless it is said below, a deep level stays put while those edges move, so its depth changes by that edge's shift.", "The level (0/−1) isn't settled, since if the localised hole comes out too deep, it comes out too near the valence band. The crossing (0/−2) doesn't depend on that, and lies 3.11 eV above the valence-band top. At the level (−1/−2) the hole is localised on a pair of O that were 4.07 Å apart. Its energy is taken from the orbital that it empties, in the distorted cell with that orbital filled, since r²SCAN would spread it out, and moves with the valence-band top from r²SCAN to HSE06. In our tests holes that spread this far over their neighbours came out 0.2 to 0.3 eV too deep in a cell of the usual size. No positive state was found to be stable in the gap (though the crossing (+2/0) lies only 0.07 eV inside the valence band).", "At a charge of −2, it has 1 Se at 1.75 Å and 1 Lu at 2.41 Å, and one O atom has moved 0.9 Å away from it. At a charge of 0, it has 1 Se at 1.61 Å, and one O atom has moved 0.9 Å away from it. At a charge of −1 the defect has the localised hole. It is shared by two O, which close from 4.07 to 3.66 Å and hold 29% of its orbital each. Another bond of 2.32 Å, between one O and one Se, shortens by 0.32 Å.", "At a charge of +2 it or the atoms near it can rearrange, but the best such structure that was found misses being stable by 0.14 eV where it comes nearest: it has 1 O at 1.44 Å.", "These energies put the crystal 2 meV per atom above its competing phases of other formulas, which is within the functional's error, so it is taken as level with them, which narrows the chemical potentials' range or fixes them. From its element at 0 K, whatever else that would form, it costs 1.10 eV less.", "The following capture's numbers are only for information, and aren't settled, since the carrier is loosely trapped, and in GaN such a one's emission came out 0.8 eV too low. At a charge of −1 the defect can capture an electron from the conduction-band bottom, which frees 2.19 eV. The atoms then move, by 4.1 amu^½ Å in mass-weighted distance, and give 1.59 eV to phonons, so the emission peaks at 0.60 eV. Of that relaxation, 0.60 eV is the correction for the cell's size, mostly for the ions' polarisation beyond it. The motion and its forces are only those within the cell. By the forces that set off that motion, the phonons' mean energy is 60 meV, and so the Huang–Rhys factor is 27. That makes the band 0.72 eV wide at half its height in the cold, and 0.80 eV at 300 K. The two states' parabolas cross 0.06 eV up, which is the classical barrier to capture without light. Any error in HSE06's gap passes into these energies.", "By this method a hole also traps itself in the perfect crystal, by 0.58 eV, so no more than the rest of its depth binds it to the defect.", "These numbers aren't settled, and are only for information. Counted from the valence-band top, the runs put the level (0/−1) at 2.99 eV.", "F₂ and O₂ are taken as no richer than at 1000 K and 1 bar, and all else is at 0 K. With the Fermi level less than 1.64 eV below the conduction-band bottom its energy is below zero, so it would form until it had pushed the Fermi level back.", "The charge −1 is stable by only 0.12 eV, which is within this method's error, so it may not be stable at all. Only its likeliest places were calculated, so a lower one may have been missed. Only the nearest neighbours are listed, so longer bonds may be left out. HSE06 often makes so wide a gap too narrow, by a few tenths of an eV or, in the widest, by over 2 eV, so levels may lie further from one edge or both than is given, and one just inside the true gap may be missed. The edges' error also passes into the formation energies of charged states, and of those with a shallow or localised carrier.", "Another form of this crystal is 1 meV per atom lower, so this one may be unstable to a distortion that this supercell can't hold."]}, "run_times": {"this_property": ["Our DFT code, r²SCAN single point (12 atoms, 48 k-points): 7 s on 4 vCPUs (AMD EPYC).", "Our DFT code, HSE06 single point with band energies (12 atoms, 36 k-points, bands at 2 k-points): 46 s on 16 vCPUs (Intel Xeon).", "Our DFT code, r²SCAN single point with band energies (12 atoms, 112 k-points, bands at 4 k-points): 7 s on 4 vCPUs (AMD EPYC).", "Our DFT code, r²SCAN DFPT Γ-point phonons, permittivity and Born charges with their ground state (12 atoms, 48 k-points, further k-points of its own for the field's response): 30 s on 16 vCPUs (AMD EPYC).", "pydefect, finite-size charge corrections, 24 runs: 2 to 4 s each on 4 vCPUs, summing to 58 s.", "Its runs, timed or not, include those on the perfect crystal, and any on an element, but not those behind its hull of competing phases."]}}